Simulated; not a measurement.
{"material": "amorphous Si₅₀La₃₃B₁₇ oxide", "nominal_atomic_percent": {"B": 6.18, "La": 12.0, "O": 63.64, "Si": 18.18}, "how_its_cells_were_made": "The learned potential PET-MAD-S 1.6 cooled 6 melts of about 99 atoms (starting temperature 4200 to 4500 K) at 120 K/ps, with its pressure corrected to DFT's, to 45% of their starting temperature, and then to 300 K in a few ps. VASP, in r²SCAN+rVV10 without spin, then relaxed each glass's atoms and volume at 0 K. Springs kept the hot anions from pairing. So fast a quench leaves more disorder than a real glass has, and the composition may really crystallise or unmix.", "cell": "Number 4 of 6. One cell's values scatter about the glass's.", "atoms_in_the_cell": {"B": 6, "La": 12, "O": 63, "Si": 18}, "structure": {"method": "A learned potential's quench, last relaxed in r²SCAN+rVV10 by our DFT code.", "cubic_cell_side_angstrom": 11.233, "positions_angstrom": {"B": [[4.51, 2.45, 3.17], [6.28, 5.0, 10.78], [7.0, 2.53, 11.2], [7.76, 0.0, 8.05], [4.26, 9.45, 10.55], [4.83, 2.47, 6.62]], "La": [[2.06, 4.81, 2.4], [5.7, 11.12, 5.04], [4.03, 1.96, 0.05], [0.54, 3.44, 5.81], [3.0, 11.07, 8.09], [5.27, 4.89, 5.15], [0.56, 7.77, 6.38], [8.31, 2.37, 6.45], [7.94, 9.96, 0.38], [10.89, 1.54, 9.12], [8.28, 8.15, 3.44], [0.51, 8.52, 1.46]], "O": [[9.54, 8.82, 1.64], [8.23, 7.82, 9.97], [4.41, 1.2, 6.5], [3.04, 8.79, 10.75], [10.59, 1.31, 5.93], [6.99, 0.23, 6.98], [2.26, 8.47, 8.22], [7.55, 10.5, 2.76], [10.74, 1.63, 0.37], [5.18, 7.39, 6.5], [3.93, 2.15, 9.0], [4.29, 10.69, 10.07], [10.05, 3.44, 7.93], [7.67, 7.63, 7.43], [7.76, 1.17, 4.53], [1.64, 2.29, 7.75], [7.63, 10.01, 8.78], [0.35, 5.45, 7.28], [8.9, 1.42, 2.16], [9.59, 5.9, 8.96], [5.42, 8.73, 10.86], [9.92, 7.06, 5.01], [6.12, 3.66, 11.07], [10.14, 3.76, 1.66], [4.16, 3.17, 2.09], [8.38, 2.79, 11.2], [1.78, 1.13, 10.6], [1.66, 1.92, 1.9], [9.93, 10.44, 10.38], [4.0, 9.78, 6.37], [6.97, 7.89, 1.45], [0.34, 5.16, 4.15], [8.95, 5.8, 0.35], [9.44, 4.27, 5.23], [2.0, 6.5, 10.22], [6.07, 3.03, 6.66], [1.22, 0.62, 4.21], [6.97, 9.05, 5.3], [2.77, 4.56, 8.77], [3.78, 1.16, 3.34], [9.95, 8.81, 8.23], [2.67, 7.31, 5.78], [6.46, 1.33, 0.14], [2.15, 3.07, 4.12], [8.7, 0.92, 8.43], [4.33, 7.7, 1.71], [9.92, 10.94, 3.9], [0.93, 10.73, 1.37], [3.97, 5.86, 3.53], [7.17, 5.35, 9.79], [2.48, 4.13, 0.13], [9.24, 5.79, 2.93], [0.18, 6.03, 1.32], [0.5, 8.53, 10.16], [0.58, 10.69, 8.54], [7.05, 6.42, 5.08], [0.36, 4.41, 9.78], [3.78, 3.48, 6.7], [5.56, 5.97, 0.19], [4.32, 8.47, 4.19], [5.38, 2.77, 4.13], [2.06, 7.48, 2.88], [0.31, 9.93, 5.7]], "Si": [[10.7, 4.83, 8.45], [6.75, 7.66, 6.08], [2.19, 1.61, 3.43], [3.94, 8.27, 5.82], [5.59, 7.51, 0.75], [10.87, 9.67, 9.34], [9.98, 5.38, 1.52], [1.9, 4.9, 10.1], [8.53, 0.4, 3.37], [3.64, 7.42, 3.14], [8.51, 6.2, 10.1], [3.0, 3.11, 8.11], [11.1, 0.05, 5.01], [0.98, 0.93, 0.75], [8.35, 8.58, 8.51], [2.03, 8.03, 9.72], [9.5, 2.41, 1.08], [10.01, 5.55, 4.41]]}}, "density": {"method": "The volume that VASP's r²SCAN+rVV10 gave after the learned potential's quench.", "known_error": "It was 4% from the measured density (root mean square) in 45 oxide glasses and dense films.", "g_per_cm3": 3.8}, "thermal_conductivity": {"method": "Calculated by the harmonic theory of Allen and Feldman, in r²SCAN+rVV10 without spin, by our plane-wave PAW DFT code. That relaxed the cell's atoms again at its volume, to 0.003 eV/Å, and found its force constants by perturbation theory, at 500 eV and Γ. They were interpolated to 4×4×4 wavevectors, with the long-ranged forces of the Born charges. A mode's diffusivity sums its couplings to the others by the heat flux, and we gave that sum's delta function a Gaussian's standard deviation of 1.3 meV, which is four spacings of the lower half of the modes. The modes have Bose–Einstein statistics, and the structure is frozen at every temperature. Anharmonicity, the long free paths of sound waves, any electrons' heat and a film's interfaces are left out.", "known_error": "It usually reads low, and it failed its check on films. For about 55 bulk oxide glasses at room temperature, it gave a median 0.8 of the measured value, and 0.65 to 1.1 for eight in ten. About a quarter of those were measured as diffusivities, which we multiplied by our own heat capacities. For 19 oxide and nitride films the median was 0.8 too, but that range was 0.5 to 1.6, and it predicted the changes between one laboratory's films no better than assuming none. In–Zn and In–Ga–Zn oxides read 0.45 to 0.75, and no oxide of Hf or Zr could be checked. Other temperatures are nearly unchecked, and the cold values can be much lower still, as Si₃N₄'s was at 100 K.", "cautions": ["Some of these results are doubtful; see the notes after them."], "at_300_k_w_per_m_k": 0.592, "along_x_y_and_z_at_300_k_w_per_m_k": [0.589, 0.59, 0.598], "by_temperature_w_per_m_k": {"100 K": 0.35, "150 K": 0.447, "200 K": 0.512, "250 K": 0.558, "300 K": 0.592, "400 K": 0.638, "500 K": 0.668, "600 K": 0.687}, "notes_on_the_results": {"cautions": ["In this cell, some interpolated modes away from Γ are imaginary, and are left out."]}}, "dielectric_response": {"method": "Perturbation theory in r²SCAN+rVV10 by our DFT code, on a shifted 2×2×2 mesh, with the ions' part from the harmonic modes at Γ. One soft mode can dominate that part in a cell.", "known_error": "These weren't themselves checked against measurements. In 356 oxide cells both constants were a median 2% above those of a method in VASP, whose static constant erred by about 25% against measured oxides. That one was 1.6 to 1.8 times too high for five of nine films with much La or Zr, and only 0.4 to 0.6 of the four highest measured constants, those of Nb₂O₅, SrTa₂O₆, LaLuO₃ and a bismuth borate.", "electronic_dielectric_constant": 2.86, "static_dielectric_constant": 10.2, "mean_born_charges_e": {"B": 2.24, "La": 3.98, "O": -1.9, "Si": 3.24}}, "run_times": ["r²SCAN+rVV10 relaxation, perturbation theory with a field and Allen–Feldman sums in our DFT code (99 atoms): 534 s on 16 vCPUs (AMD EPYC)."]}